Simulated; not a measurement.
{"formula": "LaUO2(CN2)", "space_group": "Cm", "property": "refractive index and optical absorption", "method": {"name": "r²SCAN by independent particles, moved to HSE06's gap, without excitons, local fields, phonons or spin–orbit coupling", "program": "dft", "known_error": "We have no test on magnets, and in our tests on 54 other crystals with direct gaps over 1.2 eV, it missed the refractive index measured below the gap by 3% on average."}, "notes": ["Spin–orbit coupling, which is left out, splits a partly filled f shell, and may change the gap and this spectrum markedly.", "The onsets share the error of HSE06's gap. We have no test on such magnets, and in our tests on four magnetic dioxides of actinides HSE06 missed the measured gap by 0.3 eV on average.", "The remaining notes are on the crystal's structure and ground state.", "A partly filled 5f shell has several states in r²SCAN, and a calculation can end in one that is up to 0.1 eV per atom above the lowest, with another gap and another ranking of the magnetic orders. An order of the 5f electrons can distort a crystal far more here than it really does: in our tests it strained a cubic one by 3.5%.", "The ground state's moments on uranium are the spins alone, without the orbital moments that spin–orbit coupling brings. The real moments on uranium, and their order, may be quite different, or they may vanish.", "r²SCAN puts the filled 5f levels of uranium too high and the empty ones too low, so the real gap may be much wider than r²SCAN's.", "With spin–orbit coupling a gap in r²SCAN is usually too narrow, so it needn't be nearer the real one than the gap without.", "r²SCAN can choose the wrong magnetic order, or give one to a crystal that really has none."], "values": {"refractive_index_at_long_wavelengths": 2.45, "electronic_permittivity": 5.99, "refractive_index_at_589_nm": 1.96, "refractive_index_at_589_nm_by_polarisation": {"along b": 1.34, "at 15° from a": 1.49, "at 17° from c": 2.84}, "birefringence_at_long_wavelengths": 0.228, "birefringence_at_589_nm": 1.495, "abbe_number": null, "onset_of_direct_absorption_at_1_per_μm_eV": 1.57, "onset_above_band_gap_eV": 0.06, "onset_of_direct_absorption_at_10_per_μm_eV": 1.63, "direct_absorption_at_589_nm_per_μm": 21, "efficiency_of_an_ideal_solar_cell_0.5_μm_thick_by_direct_absorption_percent": 30.0}, "structure": {"cell": {"a": 6.871, "b": 3.956, "c": 8.293, "beta": 92.4}, "sites": [["La", "2a", 0, 0, 0], ["U", "2a", 0.344, 0, 0.3628], ["C", "2a", 0.6837, 0, 0.6832], ["O", "2a", 0.0185, 0, 0.2945], ["O", "2a", 0.3375, 0, 0.0875], ["N", "2a", 0.6541, 0, 0.8288], ["N", "2a", 0.7137, 0, 0.5383]], "relaxed_in": "r²SCAN", "starting_structure": "a calculated one from the Open Quantum Materials Database"}, "ground_state": {"method": "r²SCAN", "program": "dft", "energy_above_hull_meV_per_atom": 178, "magnetic_order": "antiferromagnetic"}, "notes_on_the_results": {"notes": ["Every transition is moved up by 0.85 eV, which makes the least direct gap 1.53 eV, as in HSE06. The band gap in HSE06 is 1.51 eV, and without phonons nothing is absorbed between the two.", "The transition across r²SCAN's least direct gap is weak: its Kane energy 2|p|²/m is 0.03 eV, as a mean over polarisations. No transition at that point up to 3.0 eV higher has a mean Kane energy of 1 eV. But absorption is strong just above that gap, so the transition across the least direct gap doesn't describe the edge.", "Some polarisation reaches 1 per μm at 1.55 eV, and at 1.63 eV all of them do, a spread of 0.08 eV. The first polarisation lies along b and the last nearly perpendicular to the ab plane, 90° apart.", "Up to 9 eV, the mean ε₂, smoothed by 0.1 eV, has peaks of 6.1 at 1.9 eV, 1.3 at 4.2 eV, 4.0 at 6.1 eV and 5.6 at 7.9 eV.", "Light of 589 nm lies above the direct gap, so the index there is the real part of a complex one, which we haven't tested and which can change fast with the wavelength. The mean index doesn't rise from 656 nm to 486, where it is 2.81 and 1.93, so it has no Abbe number.", "Sunlight (AM1.5G) offers 28.7 mA/cm² above the band gap of 1.51 eV, of which a film 500 nm thick on a mirror, with no reflection at its front, absorbs 26.9. With only the radiative loss of a perfect absorber with that gap, a film's efficiency would be 30.0%. That is as uncertain as the absorption near the edge.", "The shift exceeds the gap that it corrects, so the strength of the absorption near the edge is uncertain. Where that absorption is strong, the index is uncertain too, even at long wavelengths. In a magnet one shift for all transitions is crude, and those within an ion's own shell, which colour many such crystals, are missing. Local fields, which are strong in a molecule or a molecular ion, would lower the index most along its bonds, and can halve the birefringence, though they hardly changed a carbonate's. With uranium, spin–orbit coupling could lower the edge by anything from almost nothing to about 1.2 eV, and no value from this spectrum is corrected for that. If p, d or f levels of uranium form a band edge, spin–orbit coupling mixes them, which can brighten a weak or forbidden transition, though not one that parity forbids, and can shrink the spread between polarisations. r²SCAN misplaces the f levels of La and uranium, so the transitions from or to them are unreliable.", "The remaining notes are on the crystal's structure and ground state.", "The crystal's relaxation began in space group P3m1 with 7 atoms in the primitive cell, and didn't keep that symmetry."]}, "run_times": {"this_property": ["HSE06 single point with band energies, 2 runs (14 atoms, 36 k-points, bands at 6 k-points, spin-polarised): 6.1 to 7.8 min each on 16 vCPUs.", "PBEsol+U single point, 2 runs (14 atoms, 18 k-points, spin-polarised): 17 to 32 s each on 4 vCPUs (Intel Xeon).", "PBEsol+U search for the lowest filling of the orbitals (14 atoms, 18 k-points, spin-polarised, light settings): 86 s on 4 vCPUs (Intel Xeon).", "r²SCAN single point with independent-particle optics, 2 runs (14 atoms, 168 k-points, spin-polarised): 91 s (1 k-point for the optics, 67 empty bands) and 6.0 min (95 empty bands, k·p interpolation between the k-points) on 16 vCPUs.", "Together these used 5.8 vCPU-hours."]}}